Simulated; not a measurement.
{"formula": "AgCuHgSiSe4", "space_group": "I-4", "property": "second-order optical susceptibility", "method": {"name": "r²SCAN perturbation theory to third order, for the electrons at low frequency with the ions held", "program": "The DFT code, with our own scripts for the figures over directions", "known_error": "The error of these figures isn't known, since our tests against measurement counted no such run."}, "notes": ["The response has local fields but no excitons, and keeps r²SCAN's own gap, which is about 0.2 eV on its k-mesh, though a mesh can miss the band edges.", "Copper's filled 3d levels lie too high in r²SCAN, which often makes the gap far too narrow, so the electrons' response may be several times too large.", "The values leave out spin–orbit coupling.", "The remaining notes are on the crystal's structure and ground state.", "The ground state's two gaps alone don't show whether spin–orbit coupling has inverted the bands.", "r²SCAN puts Cu's and Ag's filled d levels too high, so such a compound's gap is typically 0.6 to 1.1 eV too narrow, and can close."], "structure": {"cell": {"a": 5.864, "c": 11.209}, "sites": [["Ag", "2a", 0, 0, 0], ["Cu", "2b", 0, 0, 0.5], ["Hg", "2c", 0, 0.5, 0.25], ["Si", "2d", 0, 0.5, 0.75], ["Se", "8g", 0.2034, 0.2641, 0.6251]], "relaxed_in": "r²SCAN", "starting_structure": "a calculated one from the Open Quantum Materials Database"}, "values": {"powder_d_pm_per_V": null, "largest_d_with_pump_and_harmonic_polarised_alike_pm_per_V": null}, "ground_state": {"method": "r²SCAN", "program": "dft", "energy_above_hull_meV_per_atom": 8, "magnetic_order": "none"}, "notes_on_the_results": {"notes": ["This run failed a check, so its figures are only in these notes, as calculated, and aren't given as values. In r²SCAN the gap is only 0.17 eV, which is too small for us to rely on a response of third order. In r²SCAN the least direct gap is only 0.17 eV, which is too small for us to rely on a response of third order.", "d = χ⁽²⁾/2 in pm/V, with x, y and z along a, b and c: d₁₄ = +135, d₃₁ = −56.8, and symmetry gives the rest.", "Kurtz and Perry's root mean square over orientations, as for a powder, is 124 pm/V. With the pump and its harmonic polarised alike, d reaches 169 pm/V, at θ = 55° from z and φ = −34° from x.", "The electrons' refractive index at low frequency is 3.512 for light polarised across c and 3.232 along it. Miller's ratio, the powder's d over the cube of the mean susceptibility of 10.7, is 0.101 pm/V. The run bounds its own numerical error at 0.77 pm/V in an entry of d."]}, "run_times": {"this_property": ["r²SCAN DFPT Raman tensors and χ⁽²⁾ with their ground state (8 atoms, 4×4×4 k-mesh, 13×13×13 k-mesh for the density and further k-points of its own for the field's response): 15 min on 16 vCPUs (AMD EPYC)."]}}